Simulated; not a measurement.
{"formula": "Sr2(CN2)Cl2", "space_group": "C2/m", "property": "Seebeck coefficient against doping and temperature", "of": {"carriers": "electrons"}, "method": {"name": "Boltzmann equation at a constant relaxation time, on r²SCAN's bands with spin–orbit coupling", "program": "The DFT code and BoltzTraP2 26.3.1", "known_error": "In our only tests with gaps over 1 eV in r²SCAN, on three oxides and TiCoSb, whose gaps reach 2.2 eV, it fell short of all 14 measured coefficients, typically by a third."}, "notes": ["BoltzTraP2 interpolated the bands from 256 k-points that symmetry leaves distinct, and misses further points near the edges by about 1 meV.", "Each mass is that of one parabolic band with as many electrons and the same conductivity or Seebeck coefficient.", "The values without an axis are for grains of all orientations side by side. In so low a symmetry the axes are the conductivity's principal ones, which are found anew at each doping and temperature.", "While one sign of carrier conducts, the coefficient depends on how the relaxation time changes with energy, and not on its length. The second set of values has scattering in proportion to the density of states, which in doped crystals missed measurements by more, nearly always falling short, and sometimes had the wrong sign.", "Doping only moves the Fermi level in the static crystal's bands, which is crude at 10²¹ per cm³. Phonon drag and polarons are left out, and whether the crystal can be so doped or so heated isn't calculated.", "The remaining notes are on the crystal's structure and ground state.", "The gap in r²SCAN is typically 20 to 30% too narrow, by our tests."], "structure": {"cell": {"a": 9.655, "b": 4.267, "c": 7.275, "beta": 97.98}, "sites": [["Sr", "4i", 0.3179, 0, 0.2284], ["C", "2a", 0, 0, 0], ["N", "4i", 0.1151, 0, 0.946], ["Cl", "4i", 0.37, 0, 0.6488]], "relaxed_in": "r²SCAN", "starting_structure": "a measured one from the Crystallography Open Database"}, "values": {"net_doping_per_cm3": [1e+18, 1e+19, 1e+20, 1e+21], "seebeck_coefficient_microvolt_per_K": {"300 K": [-404, -214, -69, -63], "600 K": [-500, -305, -139, -97], "900 K": [-586, -390, -217, -126]}, "seebeck_coefficient_with_scattering_by_density_of_states_microvolt_per_K": {"300 K": [-354, -169, -41, 90], "600 K": [-443, -249, -79, 62], "900 K": [-503, -307, -123, 25]}, "seebeck_coefficient_by_axis_microvolt_per_K": {"best conducting": {"300 K": [-405, -214, -70, -51], "600 K": [-501, -306, -139, -84], "900 K": [-583, -387, -212, -132]}, "second": {"300 K": [-404, -213, -69, -70], "600 K": [-502, -307, -143, -104], "900 K": [-592, -397, -224, -114]}, "third": {"300 K": [-404, -213, -67, -71], "600 K": [-497, -302, -133, -108], "900 K": [-583, -387, -214, -137]}}, "conductivity_over_relaxation_time_1e18_per_ohm_m_s": {"300 K": [0.056, 0.55, 5.2, 28], "600 K": [0.052, 0.52, 4.8, 25], "900 K": [0.042, 0.42, 3.8, 22]}, "conductivity_over_relaxation_time_by_axis_1e18_per_ohm_m_s": {"best conducting": {"300 K": [0.066, 0.65, 6.2, 33], "600 K": [0.062, 0.62, 5.7, 29], "900 K": [0.05, 0.49, 4.5, 25]}, "second": {"300 K": [0.057, 0.56, 5.3, 32], "600 K": [0.053, 0.53, 4.9, 29], "900 K": [0.044, 0.43, 3.9, 25]}, "third": {"300 K": [0.044, 0.44, 4.1, 19], "600 K": [0.041, 0.41, 3.7, 18], "900 K": [0.033, 0.32, 2.9, 16]}}, "fermi_level_above_the_conduction_band_bottom_eV": {"300 K": [-0.06, 0.01, 0.15, 0.4], "600 K": [-0.17, -0.04, 0.12, 0.36], "900 K": [-0.32, -0.14, 0.06, 0.31]}, "conductivity_mass_in_electron_masses": {"300 K": [0.51, 0.51, 0.54, 1.0], "600 K": [0.54, 0.54, 0.59, 1.1], "900 K": [0.67, 0.68, 0.75, 1.3]}, "seebeck_mass_in_electron_masses": {"300 K": [0.5, 0.5, 0.51, 2.1], "600 K": [0.53, 0.53, 0.59, 1.7], "900 K": [0.68, 0.69, 0.8, 1.6]}, "highest_power_factor_over_relaxation_time_1e10_W_per_m_K2_s": {"300 K": 11, "600 K": 24, "900 K": 35}, "doping_at_that_power_factor_per_cm3": {"300 K": 1e+21, "600 K": 1e+21, "900 K": 1e+21}, "seebeck_coefficient_at_that_power_factor_microvolt_per_K": {"300 K": -63, "600 K": -97, "900 K": -126}, "with_a_coefficient_of_at_least_100_microvolt_per_K": {"highest_power_factor_over_relaxation_time_1e10_W_per_m_K2_s": {"300 K": 2.9, "600 K": 20}, "doping_at_that_power_factor_per_cm3": {"300 K": 3e+19, "600 K": 7e+20}, "seebeck_coefficient_at_that_power_factor_microvolt_per_K": {"300 K": -138, "600 K": -100}}, "gap_of_these_bands_eV": 4.76}, "ground_state": {"method": "r²SCAN", "program": "dft", "energy_above_hull_meV_per_atom": 0, "magnetic_order": "none"}, "notes_on_the_results": {"notes": ["The bands have a gap of 4.76 eV, against a gap of 4.76 eV without spin–orbit coupling.", "Within 0.3 eV of their bottom, the conduction bands have minima at Γ (one valley).", "The highest power factor is sought among the dopings of 10¹⁷ to 10²¹ per cm³ that give the coefficient the carriers' own sign, and leave the Fermi level within 0.5 eV of the gap. At 300, 600 and 900 K it is still rising at one of those limits. At 300 and 600 K its coefficient is under 100 μV/K in size, so the carriers' own conduction of heat would leave a poor thermoelectric."]}, "run_times": {"this_property": ["r²SCAN+SOC single point with band energies, 3 runs (7 atoms, 72 k-points): from 9 s (bands at 41 k-points) to 17 s (bands at 182 k-points) on 16 vCPUs (AMD EPYC), summing to 36 s.", "BoltzTraP2, band interpolation and Boltzmann transport (7 atoms, 6 bands, 256 irreducible k-points): 6 s on 4 vCPUs (Intel Xeon).", "BoltzTraP2, band interpolation and search for valleys (7 atoms, 6 bands, 256 irreducible k-points): 3 s on 4 vCPUs (Intel Xeon).", "Together these used 10 vCPU-minutes."]}}